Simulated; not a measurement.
{"formula": "GeO2", "space_group": "P4_12_12", "property": "refractive index and optical absorption", "method": {"name": "r²SCAN by independent particles, moved to HSE06's gap, without excitons, local fields, phonons or spin–orbit coupling", "program": "dft", "known_error": "In our tests on 54 crystals with direct gaps over 1.2 eV, it missed the refractive index measured below the gap by 3% on average, while Abbe numbers were about a quarter too high, and absorption near the edge was often only half the measured."}, "notes": ["The remaining notes are on the crystal's structure and ground state.", "The gap in r²SCAN is typically 20 to 30% too narrow, by our tests."], "structure": {"cell": {"a": 4.98, "c": 7.11}, "sites": [["Ge", "4a", 0.1742, 0.1742, 0], ["O", "8b", 0.1671, 0.7742, 0.4573]], "relaxed_in": "r²SCAN", "starting_structure": "a calculated one from the Materials Project"}, "values": {"refractive_index_at_long_wavelengths": 1.64, "electronic_permittivity": 2.69, "refractive_index_at_589_nm": 1.66, "refractive_index_at_589_nm_by_polarisation": {"across c": 1.65, "along c": 1.68}, "birefringence_at_long_wavelengths": 0.031, "birefringence_at_589_nm": 0.032, "abbe_number": 51, "onset_of_direct_absorption_at_1_per_μm_eV": 5.9, "onset_above_band_gap_eV": 0.45, "onset_of_direct_absorption_at_10_per_μm_eV": 6.31, "direct_absorption_at_589_nm_per_μm": 0, "efficiency_of_an_ideal_solar_cell_0.5_μm_thick_by_direct_absorption_percent": 0.0}, "measured": ["Measured on GeO2 (P42/mnm): electronic permittivity 4.1 (in the basal plane).", "Measured on GeO2 (P42/mnm): electronic permittivity 4.4 (along c).", "Measured on GeO2 (amorphous): refractive index 1.61 (at 587.1 nm).", "Measured on GeO2 (α-quartz type, P3121): refractive index 1.695 (in the basal plane).", "Measured on GeO2 (P3121): refractive index 1.735 (at 589 nm, along c, polarizing microscope).", "Measured on GeO2 (crystalline, 4-coordinated Ge, P3121): refractive index 1.708 (at 589 nm, mean over crystal directions if anisotropic).", "Measured on GeO2 (α-quartz type, P3121): refractive index 1.735 (along c).", "Measured on GeO2 (amorphous): refractive index 1.6.", "Measured on GeO2 (P3221): refractive index 1.695 (single crystal, at 589 nm, in the basal plane, polarizing microscope).", "Measured on GeO2 (hexagonal, P3121): size of the birefringence 0.04."], "ground_state": {"method": "r²SCAN", "program": "dft", "energy_above_hull_meV_per_atom": 72, "magnetic_order": "none"}, "notes_on_the_results": {"notes": ["Every transition is moved up by 1.25 eV, which makes the least direct gap 5.45 eV, as in HSE06. That is also its band gap.", "The transition across r²SCAN's least direct gap, at Γ, is forbidden or nearly so: its Kane energy 2|p|²/m is under 0.01 eV. The first transition at that point whose mean Kane energy is 1 eV or more lies 0.44 eV higher.", "Direct absorption that is under 1 per μm, but can still matter in a thick piece, begins at the least direct gap of 5.45 eV.", "Some polarisation reaches 1 per μm at 5.89 eV, and at 6.09 eV all of them do, a spread of 0.20 eV. By axis, it is first reached at 5.89 eV across c and 6.09 eV along c.", "Up to 12 eV, the mean ε₂, smoothed, has a peak of 2.4 at 8.3 eV.", "The onsets share the error of HSE06's gap. In our tests on crystals other than halides to which it gave 4 to 6 eV, HSE06 missed 14 measured band gaps by 0.4 eV on average, nearly always too narrow, and 28 edges of absorption by as much, either way.", "The remaining notes are on the crystal's structure and ground state.", "The crystal lies 72 meV per atom above another structure of this formula, one from the Materials Project in space group P4_2/mnm."]}, "run_times": {"this_property": ["HSE06 single point (12 atoms, 32 k-points): 9 s on 16 vCPUs (AMD EPYC).", "r²SCAN single point with independent-particle optics, 2 runs (12 atoms, 96 k-points): 11 s (1 k-point for the optics, 22 empty bands) and 2.2 min (38 empty bands) on 4 vCPUs (AMD EPYC).", "Together these used 12 vCPU-minutes."]}}